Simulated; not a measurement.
{"material": "Pb(111) on BaO-ended BaZrO₃(001) (cubic perovskite structure)", "family": "metal films on oxides and halides", "design": {"metal": "Pb(111)", "substrate": "BaZrO3(001):BaO"}, "interface": "Pb(111) on BaO-ended BaZrO₃(001) (cubic perovskite structure)", "metal_structure": "fcc", "model": "A clean film on a clean face, at 0 K. It is strained to a common cell with at least six of its atoms to a layer, and never to a smaller one or a multiple of that, even where the two lattices match, so it usually meets the face at many different sites. The work of adhesion is the work to part them, or twice the metal's surface energy if that is less. The contact angle follows from it by the Young–Dupré equation.", "method": "r²SCAN+rVV10 with PAW, in the DFT code. The learned potential PET-MAD searched for the face's reconstruction and the film's placing, and DFT relaxed the lowest that it found, with the ceramic's lower half held and the film's outer layers rigid. There is no dipole correction. The metal's surface energy is for the film's own strain, by r²SCAN+rVV10, with its own PAW datasets and a smooth cutoff centred on 330 eV. The crystal was strained in the plane as the film is, and its planes' spacing was relaxed. A slab of eight such planes, with one cell in the plane and so no room to reconstruct, was relaxed along its normal, and counted from that crystal. Left free, its planes had moved sideways by under 0.5 Å. With no strain that method gives 0.45 J/m², against 0.47 at 450 eV in the DFT code. Each material's crystal and the ceramic's surface energy were calculated once beforehand, and aren't among this design's timed runs. The crystals are from the DFT code, and a surface energy whose method isn't given above is from the DFT code.", "check_against_measurements": {"summary": "The work of adhesion was compared with published wetting, mostly read at second hand (Harding 1970, Ogino 1973, Li 1992, Gladkikh 2015, and others). Nearly all is of liquid drops, whose works were divided by 0.78, the median ratio of the liquids' measured tensions to the calculated surface energies. On 46 pairs, changes were 0.73 J/m² off, against 0.84 for predicting none, but changes of substrate alone were no better than predicting none, and Fe, Co and Ni on silica came out about 1 J/m² too low. So the least change is supported only for a change of metal. A single contact angle, fitted to all pairs, does better, at 0.60. Pairs that reacted in the laboratory were left out, though some are allowed here, such as Ti on MgO. The angle was not scored, and the height and the barrier are unchecked. Three pairs that were found later, on Y₂O₃ and BaTiO₃, were missed by 0.4 to 0.6 J/m², and leave those figures nearly as they are. Only 16 of the listed crystals were compared, so the rest are unchecked, as are films of Sb, Bi and compounds.", "properties": {"work of adhesion": {"bar": "missed, with an error in a change of 0.73 J/m² where at most 0.45 was allowed, and 73% of signs right where 80% were needed", "least_change_taken_as_resolved": "0.8 J/m²"}}, "failed": {"a work of adhesion's change between two substrates": "an error in a change of 0.68 J/m², against a bar of 0.45 and 0.60 for predicting no change"}}, "caution": "Some of these results are doubtful; see the notes after them.", "work_of_adhesion_J_per_m2": 0.49, "work_to_part_J_per_m2": 0.49, "work_to_part_before_sides_relax_J_per_m2": 0.72, "work_to_part_by_PET_MAD_J_per_m2": 0.37, "given_back_as_sides_relax_J_per_m2": {"film": 0.2, "ceramic": 0.03}, "contact_angle_degrees": 83, "metal_surface_energy_J_per_m2": 0.44, "ceramic_surface_energy_mean_of_both_faces_J_per_m2": 1.36, "first_layer_above_highest_ceramic_atom_angstrom": 3.02, "first_layer_to_nearest_ceramic_atom": {"Pb–Ba": {"least_angstrom": 3.59, "mean_angstrom": 3.7, "film_atoms": 14, "film_atoms_near_the_least": 13, "near_means_within_angstrom": 0.35}, "Pb–O": {"least_angstrom": 2.45, "mean_angstrom": 3.47, "film_atoms": 14, "film_atoms_near_the_least": 5, "near_means_within_angstrom": 0.35}, "Pb–Zr": {"least_angstrom": 4.56, "mean_angstrom": 5.38, "film_atoms": 14, "film_atoms_near_the_least": 5, "near_means_within_angstrom": 0.35}}, "in_the_top_angstrom_of_a_cell_of_the_bare_face": "1 O and 1 Ba", "area_angstrom2": 140.7, "film_principal_strains": [-0.0226, -0.0326], "angle_as_laid_between_film_shortest_in_plane_bond_and_face_shortest_repeat_degrees": 15.3, "k_mesh": [4, 1, 1], "electron_barrier_with_HSE06_edges_eV": 1.72, "ceramic_HSE06_gap_on_its_mesh_eV": 4.71, "barrier_range_over_the_middle_atoms_eV": 0.69, "barrier_definition": "The bulk's HSE06 conduction edge, lined up on the electrostatic potential at the slab's middle atoms, less the slab's r²SCAN+rVV10 Fermi level. The range is the span of those atoms' line-ups. That span is between single sites of a thin, relaxed slab, and isn't the mean's error. In 173 test designs the innermost atoms alone moved the mean by at most about 0.25 eV.", "structure_relaxed_by_PET_MAD": {"cell_angstrom": [[4.193, 4.193, 0.0], [-16.773, 16.773, 0.0], [0.0, 0.0, 29.448]], "elements": ["Ba", "Ba", "Ba", "Ba", "Ba", "Ba", "Ba", "Ba", "O", "O", "O", "O", "O", "O", "O", "O", "Zr", "Zr", "Zr", "Zr", "Zr", "Zr", "Zr", "Zr", "O", "O", "O", "O", "O", "O", "O", "O", "O", "O", "O", "O", "O", "O", "O", "O", "Ba", "Ba", "Ba", "Ba", "Ba", "Ba", "Ba", "Ba", "O", "O", "O", "O", "O", "O", "O", "O", "Zr", "Zr", "Zr", "Zr", "Zr", "Zr", "Zr", "Zr", "O", "O", "O", "O", "O", "O", "O", "O", "O", "O", "O", "O", "O", "O", "O", "O", "Pb", "Pb", "Pb", "Pb", "Pb", "Pb", "Pb", "Pb", "Pb", "Pb", "Pb", "Pb", "Pb", "Pb", "Pb", "Pb", "Pb", "Pb", "Pb", "Pb", "Pb", "Pb", "Pb", "Pb", "Pb", "Pb", "Pb", "Pb", "Pb", "Pb", "Pb", "Pb", "Pb", "Pb", "Pb", "Pb", "Pb", "Pb", "Pb", "Pb", "Pb", "Pb", "Pb", "Pb", "Pb", "Pb", "Pb", "Pb", "Pb", "Pb", "Pb", "Pb", "Pb", "Pb", "Pb", "Pb"], "positions_angstrom": [[-12.571, 12.566, 11.619], [-12.581, 16.777, 11.59], [-8.323, 8.326, 11.563], [-8.441, 12.635, 11.582], [-4.257, 4.259, 11.565], [-4.196, 8.382, 11.621], [-0.018, 0.005, 11.618], [0.056, 4.138, 11.581], [-6.312, 14.684, 11.748], [-10.448, 14.659, 11.669], [-2.082, 10.496, 11.651], [-6.266, 10.455, 11.745], [2.104, 6.268, 11.748], [-2.132, 6.32, 11.744], [-10.492, 18.865, 11.76], [-14.689, 18.914, 11.667], [-10.483, 10.481, 9.648], [-10.49, 14.681, 9.666], [-6.291, 6.29, 9.647], [-6.294, 10.486, 9.647], [-2.101, 2.098, 9.648], [-2.096, 6.288, 9.647], [-14.678, 14.677, 9.646], [2.099, 2.092, 9.665], [-8.374, 14.666, 9.636], [-12.59, 14.674, 9.66], [-4.204, 10.481, 9.639], [-8.385, 10.48, 9.665], [-0.003, 6.291, 9.663], [-4.182, 6.282, 9.628], [-12.57, 18.866, 9.651], [-0.014, 2.094, 9.645], [-10.483, 12.566, 9.646], [-10.483, 16.783, 9.655], [-6.294, 8.397, 9.632], [-6.287, 12.577, 9.663], [-2.097, 4.194, 9.668], [-2.097, 8.376, 9.639], [-14.677, 16.763, 9.662], [2.089, 4.206, 9.635], [-12.58, 12.58, 7.491], [-12.58, 16.773, 7.491], [-8.387, 8.387, 7.491], [-8.387, 12.58, 7.491], [-4.193, 4.193, 7.491], [-4.193, 8.387, 7.491], [0.0, 0.0, 7.491], [-0.0, 4.193, 7.491], [-10.483, 10.483, 7.491], [-10.483, 14.676, 7.491], [-6.29, 6.29, 7.491], [-6.29, 10.483, 7.491], [-2.097, 2.097, 7.491], [-2.097, 6.29, 7.491], [-14.676, 14.676, 7.491], [2.097, 2.097, 7.491], [-10.483, 10.483, 5.516], [-10.483, 14.677, 5.516], [-6.29, 6.29, 5.516], [-6.29, 10.483, 5.516], [-2.096, 2.097, 5.516], [-2.096, 6.29, 5.516], [-14.676, 14.677, 5.516], [2.097, 2.097, 5.516], [-8.387, 14.676, 5.502], [-12.58, 14.676, 5.502], [-4.194, 10.483, 5.502], [-8.387, 10.483, 5.502], [-0.0, 6.29, 5.502], [-4.194, 6.29, 5.502], [-12.58, 18.87, 5.502], [-0.0, 2.097, 5.502], [-10.483, 12.58, 5.5], [-10.483, 16.773, 5.5], [-6.29, 8.386, 5.5], [-6.29, 12.58, 5.5], [-2.097, 4.193, 5.5], [-2.097, 8.386, 5.5], [-14.677, 16.773, 5.5], [2.096, 4.193, 5.5], [-7.124, 19.716, 15.026], [-8.122, 16.509, 15.346], [-9.602, 22.187, 15.044], [-10.464, 18.871, 14.214], [-12.043, 24.616, 15.276], [-12.817, 21.198, 15.344], [-14.482, 27.079, 14.182], [-14.991, 23.374, 14.166], [-16.752, 29.335, 15.345], [-17.622, 26.014, 15.17], [-19.019, 31.626, 14.183], [-20.06, 28.467, 15.157], [-21.475, 34.038, 15.278], [-22.734, 31.109, 14.168], [-10.076, 16.848, 18.012], [-6.719, 17.775, 18.092], [-12.427, 19.208, 18.002], [-9.149, 20.13, 17.692], [-14.845, 21.696, 18.057], [-11.504, 22.558, 18.091], [-17.223, 24.028, 17.701], [-13.96, 24.95, 17.853], [-19.591, 26.462, 18.097], [-16.288, 27.312, 18.026], [-22.026, 28.83, 17.706], [-18.75, 29.764, 18.028], [-24.351, 31.213, 18.052], [-21.102, 32.103, 17.839], [-8.704, 18.194, 21.088], [-9.602, 14.899, 21.088], [-11.1, 20.59, 21.088], [-11.998, 17.295, 21.088], [-13.496, 22.986, 21.088], [-14.394, 19.691, 21.088], [-15.892, 25.382, 21.088], [-16.79, 22.087, 21.088], [-18.288, 27.778, 21.088], [-19.187, 24.483, 21.088], [-20.684, 30.174, 21.088], [-21.583, 26.88, 21.088], [-23.08, 32.57, 21.088], [-23.979, 29.276, 21.088], [-7.306, 19.591, 23.948], [-8.204, 16.297, 23.948], [-9.702, 21.987, 23.948], [-10.6, 18.693, 23.948], [-12.098, 24.384, 23.948], [-12.997, 21.089, 23.948], [-14.494, 26.78, 23.948], [-15.393, 23.485, 23.948], [-16.89, 29.176, 23.948], [-17.789, 25.881, 23.948], [-19.287, 31.572, 23.948], [-20.185, 28.277, 23.948], [-21.683, 33.968, 23.948], [-22.581, 30.674, 23.948]]}, "structure_relaxed_by_DFT": {"cell_angstrom": [[4.193, 4.193, 0.0], [-16.773, 16.773, 0.0], [0.0, 0.0, 29.448]], "elements": ["Ba", "Ba", "Ba", "Ba", "Ba", "Ba", "Ba", "Ba", "O", "O", "O", "O", "O", "O", "O", "O", "Zr", "Zr", "Zr", "Zr", "Zr", "Zr", "Zr", "Zr", "O", "O", "O", "O", "O", "O", "O", "O", "O", "O", "O", "O", "O", "O", "O", "O", "Ba", "Ba", "Ba", "Ba", "Ba", "Ba", "Ba", "Ba", "O", "O", "O", "O", "O", "O", "O", "O", "Zr", "Zr", "Zr", "Zr", "Zr", "Zr", "Zr", "Zr", "O", "O", "O", "O", "O", "O", "O", "O", "O", "O", "O", "O", "O", "O", "O", "O", "Pb", "Pb", "Pb", "Pb", "Pb", "Pb", "Pb", "Pb", "Pb", "Pb", "Pb", "Pb", "Pb", "Pb", "Pb", "Pb", "Pb", "Pb", "Pb", "Pb", "Pb", "Pb", "Pb", "Pb", "Pb", "Pb", "Pb", "Pb", "Pb", "Pb", "Pb", "Pb", "Pb", "Pb", "Pb", "Pb", "Pb", "Pb", "Pb", "Pb", "Pb", "Pb", "Pb", "Pb", "Pb", "Pb", "Pb", "Pb", "Pb", "Pb", "Pb", "Pb", "Pb", "Pb", "Pb", "Pb"], "positions_angstrom": [[-12.564, 12.559, 11.59], [-12.577, 16.774, 11.562], [-8.34, 8.342, 11.536], [-8.429, 12.623, 11.558], [-4.238, 4.239, 11.536], [-4.193, 8.386, 11.589], [-0.018, 0.014, 11.59], [0.046, 4.149, 11.557], [-6.274, 14.658, 11.728], [-10.467, 14.673, 11.656], [-2.095, 10.484, 11.641], [-6.278, 10.474, 11.734], [2.08, 6.303, 11.729], [-2.105, 6.3, 11.734], [-10.494, 18.858, 11.751], [-14.681, 18.887, 11.655], [-10.479, 10.478, 9.657], [-10.487, 14.679, 9.663], [-6.29, 6.29, 9.649], [-6.292, 10.485, 9.642], [-2.101, 2.1, 9.655], [-2.094, 6.288, 9.643], [-14.677, 14.675, 9.638], [2.101, 2.092, 9.663], [-8.374, 14.671, 9.63], [-12.592, 14.676, 9.64], [-4.204, 10.482, 9.621], [-8.382, 10.482, 9.637], [-0.004, 6.293, 9.636], [-4.182, 6.287, 9.621], [-12.569, 18.868, 9.632], [-0.012, 2.096, 9.632], [-10.483, 12.568, 9.633], [-10.484, 16.783, 9.631], [-6.291, 8.397, 9.621], [-6.286, 12.575, 9.635], [-2.097, 4.197, 9.637], [-2.097, 8.375, 9.621], [-14.676, 16.76, 9.64], [2.092, 4.205, 9.628], [-12.58, 12.58, 7.491], [-12.58, 16.773, 7.491], [-8.387, 8.387, 7.491], [-8.387, 12.58, 7.491], [-4.193, 4.193, 7.491], [-4.193, 8.387, 7.491], [0.0, 0.0, 7.491], [0.0, 4.193, 7.491], [-10.483, 10.483, 7.491], [-10.483, 14.676, 7.491], [-6.29, 6.29, 7.491], [-6.29, 10.483, 7.491], [-2.097, 2.097, 7.491], [-2.097, 6.29, 7.491], [-14.676, 14.676, 7.491], [2.097, 2.097, 7.491], [-10.483, 10.483, 5.516], [-10.483, 14.677, 5.516], [-6.29, 6.29, 5.516], [-6.29, 10.483, 5.516], [-2.096, 2.097, 5.516], [-2.096, 6.29, 5.516], [-14.676, 14.677, 5.516], [2.097, 2.097, 5.516], [-8.387, 14.676, 5.502], [-12.58, 14.676, 5.502], [-4.194, 10.483, 5.502], [-8.387, 10.483, 5.502], [-0.0, 6.29, 5.502], [-4.194, 6.29, 5.502], [-12.58, 18.87, 5.502], [-0.0, 2.097, 5.502], [-10.483, 12.58, 5.5], [-10.483, 16.773, 5.5], [-6.29, 8.386, 5.5], [-6.29, 12.58, 5.5], [-2.097, 4.193, 5.5], [-2.097, 8.386, 5.5], [-14.677, 16.773, 5.5], [2.096, 4.193, 5.5], [-7.138, 19.754, 14.918], [-8.11, 16.542, 15.18], [-9.577, 22.192, 14.923], [-10.468, 18.874, 14.202], [-11.996, 24.596, 15.086], [-12.793, 21.225, 15.181], [-14.45, 27.063, 14.218], [-15.073, 23.471, 14.3], [-16.723, 29.386, 15.178], [-17.612, 26.056, 14.995], [-19.048, 31.664, 14.217], [-20.046, 28.495, 14.992], [-21.51, 34.108, 15.087], [-22.638, 31.034, 14.314], [-10.093, 16.893, 17.751], [-6.717, 17.768, 17.839], [-12.422, 19.225, 17.748], [-9.142, 20.176, 17.544], [-14.852, 21.699, 17.786], [-11.548, 22.6, 17.838], [-17.206, 24.019, 17.496], [-14.005, 24.999, 17.59], [-19.608, 26.48, 17.836], [-16.313, 27.333, 17.748], [-22.07, 28.884, 17.503], [-18.758, 29.774, 17.756], [-24.39, 31.238, 17.782], [-21.09, 32.086, 17.583], [-8.718, 18.184, 20.78], [-9.617, 14.889, 20.78], [-11.114, 20.58, 20.78], [-12.013, 17.285, 20.78], [-13.51, 22.976, 20.78], [-14.409, 19.682, 20.78], [-15.907, 25.372, 20.78], [-16.805, 22.078, 20.78], [-18.303, 27.769, 20.78], [-19.201, 24.474, 20.78], [-20.699, 30.165, 20.78], [-21.598, 26.87, 20.78], [-23.095, 32.561, 20.78], [-23.994, 29.266, 20.78], [-7.32, 19.582, 23.64], [-8.219, 16.287, 23.64], [-9.717, 21.978, 23.64], [-10.615, 18.683, 23.64], [-12.113, 24.374, 23.64], [-13.011, 21.079, 23.64], [-14.509, 26.77, 23.64], [-15.408, 23.476, 23.64], [-16.905, 29.166, 23.64], [-17.804, 25.872, 23.64], [-19.301, 31.563, 23.64], [-20.2, 28.268, 23.64], [-21.697, 33.959, 23.64], [-22.596, 30.664, 23.64]]}, "notes_on_the_results": {"warnings": ["To fit the cell, the film's area is reduced by over 5%. The metal's surface energy is that strained film's. The comparison with measurements used unstrained ones, so it doesn't test this one.", "The work to part, the contact angle and any cap on the work of adhesion are the strained film's too. A thick film or a drop would shed the strain, and its values would need a less strained cell."]}, "run_times": ["search of a film's placings with PET-MAD (136 atoms): 176 s on 16 vCPUs (AMD EPYC).", "r²SCAN+rVV10 relaxation of a slab, 5 runs (56 to 136 atoms): 74 to 349 s each on 16 vCPUs (AMD EPYC).", "r²SCAN+rVV10 relaxation of a joined cell (136 atoms): 378 s on 16 vCPUs (AMD EPYC).", "r²SCAN+rVV10 relaxation of a bare slab, 2 runs (80 atoms): 81 to 132 s each on 16 vCPUs (AMD EPYC).", "r²SCAN+rVV10 relaxation of a bare film in the DFT code, 2 runs (56 atoms): 110 to 629 s each on 16 vCPUs (Intel Xeon).", "r²SCAN+rVV10 single point of a crystal (5 atoms): 5 s on 16 vCPUs (AMD EPYC).", "HSE06 single point of a crystal (5 atoms): 6 s on 16 vCPUs (AMD EPYC).", "r²SCAN+rVV10 single point of a joined cell (136 atoms): 156 s on 16 vCPUs (Intel Xeon).", "r²SCAN+rVV10 relaxation of a metal's crystal and slab, 4 runs (8 atoms): 11 to 37 s each on 16 vCPUs (AMD EPYC, Intel Xeon)."]}